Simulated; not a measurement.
{"formula": "HoCoO3", "space_group": "Pnma", "property": "relaxed structure and ground state", "method": {"name": "r²SCAN+U (U = 2.3 eV on Co)", "program": "our DFT code", "in_general": "The crystal is relaxed with density functional theory in our DFT code, a plane-wave PAW code, using r²SCAN+U, with spin. That is r²SCAN, a meta-GGA functional, with Dudarev's U of 1.4 eV on Ti, 1 eV on V, 1 eV on Cr, 1.7 eV on Mn, 2.5 eV on Fe, 2.3 eV on Co, 2.4 eV on Ni, 2.7 eV on Mo and 3 eV on W. DFT starts from a learned potential's guess (PET-MAD or PET-OMat) where that lies near the starting structure, and from the starting structure too where the guess goes far. A few collinear magnetic orders are tried wherever a moment survives, and the relaxation keeps the starting symmetry unless such an order, or an order of the orbitals, lowers it. All this is at 0 K, for perfectly ordered crystals, without zero-point energy, spin–orbit coupling or long-range dispersion forces. Each U acts on the metal's d orbitals, made orthogonal to its neighbours' orbitals. Shinagawa et al. fitted the values to oxides' enthalpies and cathodes' voltages (2026, arXiv:2611.35542), and we refitted V's and Fe's to measured enthalpies, since theirs act on other orbitals and are too strong on these. With a U the d electrons can settle in several states. So where a magnetic ion's electrons have a choice of orbitals, or a magnet has little or no gap, our DFT code searches for the lowest state within the cell. Where its orbitals have less symmetry than the crystal, the atoms are free to follow. Bonding puts some charge into orbitals that are formally empty, most often under 0.4 of an electron for each orbital and spin, but up to about 0.75 in those that point at the anions around trivalent or tetravalent Mn or Ni. So a d shell's printed occupations add up to more than its ion's count, by about 0.3 for a divalent ion in an oxide, 1 for a trivalent one, 2 for a tetravalent one, and 2 to 4.5 where it is formally empty.", "caveats": ["Holding 4f in the core leaves false steps in formation energy. Beyond La's own error against measurement, our sesquioxides in plain r²SCAN are bound too weakly by 0.4 eV for each Pr, 0.25 for Nd and 0.1 for Sm, and too strongly by up to 0.1 for Tb to Er and 0.2 for Tm.", "The steps are smaller in alloys. The energy above competing phases mostly cancels these steps. A frozen 4f shell overstates the lanthanides' contraction. In our r²SCAN tests against measured cells, insulators' volumes were typically 2% too large with Pr or Nd and 1 to 2% too small with Dy to Tm, against 0.5% too large with Y, La or Lu.", "The reference energies of O₂, F₂, Cl₂ and each metal with a U, and most values of U, were fitted to measured formation enthalpies, which may have included this crystal's.", "Our PAW files hold the 4f electrons of Ho in the core, as those of a trivalent ion, so its 4f moments and levels are left out unless a method treats that shell by name."]}, "notes": ["Ho is calculated as trivalent, with its 4f electrons held in the core, so their moment and levels are left out. Its PAW file is pslibrary's, regenerated by Quantum ESPRESSO 7.5's atomic code with an added f projector that was set by agreement with VASP.", "Holding 4f in the core leaves false steps in formation energy. Beyond La's own error against measurement, our sesquioxides in plain r²SCAN are bound too weakly by 0.4 eV for each Pr, 0.25 for Nd and 0.1 for Sm, and too strongly by up to 0.1 for Tb to Er and 0.2 for Tm. Gd's and Lu's, with 4f in the valence, are 0.15 and 0.2 too weak on that scale. The steps are smaller in alloys. The energy above competing phases mostly cancels these steps. A frozen 4f shell overstates the lanthanides' contraction. In our r²SCAN tests against measured cells, insulators' volumes were typically 2% too large with Pr or Nd and 1 to 2% too small with Dy to Tm, against 0.5% too large with Y, La or Lu."], "structure": {"cell": {"a": 5.403, "b": 7.334, "c": 5.105}, "sites": [["Ho", "4c", 0.0714, 0.25, 0.4805], ["Co", "4a", 0, 0, 0], ["O", "4c", 0.4725, 0.25, 0.6], ["O", "8d", 0.1991, 0.5503, 0.6935]], "relaxed_in": "r²SCAN+U (U = 2.3 eV on Co)", "starting_structure": "a measured one from the Crystallography Open Database", "before_relaxation": {"space_group": "Pnma", "cell": {"a": 5.416, "b": 7.375, "c": 5.144}, "sites": [["Ho", "4c", 0.068, 0.25, 0.482], ["Co", "4a", 0, 0, 0], ["O", "4c", 0.4747, 0.25, 0.5957], ["O", "8d", 0.1999, 0.5485, 0.6952]]}}, "values": {"volume_Å3_per_atom": 10.11, "density_g_per_cm3": 8.93, "band_gap_eV": 1.94, "least_direct_gap_eV": 1.97, "magnetic_order_without_4f_moments": "none"}, "measured": ["Measured at an unlisted temperature: a = 5.416 Å, b = 7.375 Å and c = 5.144 Å (Alonso et al., Journal of Materials Chemistry 16, 1555, 2006; COD 7221402). The relaxed volume is 1.6% smaller. In the measured cell, the relaxed fractional coordinates put every atom within 0.03 Å of its measured place."], "notes_on_the_results": {"notes": ["Relaxed HoCoO₃: space group Pnma, 20 atoms in the primitive cell, 10.11 Å³ per atom, 8.93 g/cm³", "Neighbours: Ho has 8 O at 2.21 to 2.55 Å [1 more O at 3.01 Å]. Co has 6 O (2 at 1.91, 2 at 1.93 and 2 at 1.94 Å) [CoO₆ octahedron]. O1 has 2 Co at 1.91 Å (148° apart) and 2 Ho at 2.21 and 2.25 Å. O2 has 2 Co at 1.93 and 1.94 Å (147° apart) and 3 Ho (1 at 2.25, 1 at 2.41 and 1 at 2.55 Å). The shortest Ho–Co distance is 2.96 Å, Ho–Ho 3.58 Å and Co–Co 3.67 Å.", "Formation energy: −2.638 eV per atom, from hcp Ho (space group P6_3/mmc; taken without spin, though weak 5d moments would lower it by about 20 meV per atom), Co's fitted energy and O₂'s fitted energy.", "Magnetism: no moments. Ho's 4f moment is left out, since its 4f electrons are held in the core.", "This is the lowest state found from six collinear starts. With each relaxed and with the full k-points, this state lies 381 meV per Co below parallel spins.", "Occupations of the d shells' natural orbitals, out of 1 for each spin, with U = 2.3 eV on Co: Co, 0.99 × 3, 0.33, 0.32 in both spins.", "A run that starts from free atoms' orbitals, with high parallel spins, ends instead in a metal with moments of 2.9 μB. That lies 145 meV per atom above the lowest state that a search of the orbitals finds, with both on a starting guess that a learned potential had relaxed and DFT hadn't.", "Band gap (r²SCAN+U): 1.94 eV, indirect, from the zone-boundary point k = (0.5, 0, 0.5) to Γ. The least direct gap is 1.97 eV, at a point near k = (0, 0.19, 0). Here k is in the reciprocal axes of the conventional cell."]}, "run_times": {"this_calculation": ["Our DFT code, r²SCAN+U single point, 12 runs (20 atoms): from 5 s (36 k-points, light settings) to 29 s (54 k-points, spin-polarised) on 4 vCPUs (AMD EPYC), summing to 3.7 min.", "Our DFT code, r²SCAN+U single point, 6 runs (spin-polarised): from 8 s (20 atoms, 90 k-points, light settings) to 33 s (40 atoms, 48 k-points, light settings) on 16 vCPUs, summing to 2.0 min.", "Our DFT code, r²SCAN+U search for the lowest filling of the orbitals, 2 runs (20 atoms, 18 k-points, spin-polarised, light settings): 6.7 to 11 min each on 4 vCPUs (AMD EPYC).", "Our DFT code, r²SCAN+U relaxation, 4 runs (20 atoms): from 17 s (54 k-points, spin-polarised, 5 steps) to 36 s (90 k-points, spin-polarised, 10 steps) on 16 vCPUs, summing to 98 s.", "Our DFT code, r²SCAN+U single point with band energies, 3 runs (20 atoms, 200 k-points): from 8 s (bands at 41 k-points) to 10 s (bands at 81 k-points) on 16 vCPUs (AMD EPYC), summing to 26 s.", "Together these used 2.5 vCPU-hours."]}}